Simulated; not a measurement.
{"formula": "Sr2Ag4Zn3In", "space_group": "P-4m2", "property": "electric field gradients and quadrupole couplings", "method": {"name": "r²SCAN", "program": "dft", "known_error": "In our tests on 74 crystals, 83 quadrupole couplings of various elements lay typically 10% from the measured ones, and within 25% four times in five, though small ones can be far off."}, "notes": ["The gradients are for atoms at rest. Vzz is the tensor's principal value of largest size. A coupling is the size of eQVzz/h, for the isotope's tabulated quadrupole moment Q (Stone, IAEA, INDC(NDS)-0833, 2021). A site's number counts its element's sites in the structure's order.", "Spin–orbit coupling is left out, which can move the gradients at and beside In. In our tests it moved some heavy elements' by next to nothing, and Bi's in Bi₂Se₃ by over half."], "caution": "Some of these results are doubtful; see the notes after them.", "values": {"sites": {"Sr": {"Vzz_1e21_V_per_m2": 1.51, "asymmetry": 0.12, "isotope": "87Sr", "quadrupole_coupling_size_MHz": 11.1, "highest_NQR_line_MHz": 1.85}, "Ag1": {"Vzz_1e21_V_per_m2": 4.9, "asymmetry": 0.0}, "Ag2": {"Vzz_1e21_V_per_m2": 4.19, "asymmetry": 0.0}, "Ag3": {"Vzz_1e21_V_per_m2": 4.04, "asymmetry": 0.87}, "Zn1": {"Vzz_1e21_V_per_m2": -0.56, "asymmetry": 0.0, "isotope": "67Zn", "quadrupole_coupling_size_MHz": 1.65, "highest_NQR_line_MHz": 0.494}, "Zn2": {"Vzz_1e21_V_per_m2": -2.7, "asymmetry": 0.14, "isotope": "67Zn", "quadrupole_coupling_size_MHz": 7.97, "highest_NQR_line_MHz": 2.38}, "In": {"Vzz_1e21_V_per_m2": -9.23, "asymmetry": 0.0, "Vzz_axis": "along c", "isotope": "115In", "quadrupole_coupling_size_MHz": 172, "highest_NQR_line_MHz": 28.7}}}, "structure": {"cell": {"a": 4.465, "c": 11.299}, "sites": [["Sr", "2g", 0, 0.5, 0.2415], ["Ag", "1a", 0, 0, 0], ["Ag", "1b", 0.5, 0.5, 0], ["Ag", "2g", 0, 0.5, 0.6471], ["Zn", "1c", 0.5, 0.5, 0.5], ["Zn", "2g", 0, 0.5, 0.877], ["In", "1d", 0, 0, 0.5]], "relaxed_in": "r²SCAN", "starting_structure": "a calculated one from the Alexandria database"}, "ground_state": {"method": "r²SCAN", "program": "dft", "energy_above_hull_meV_per_atom": 56, "magnetic_order": "none"}, "notes_on_the_results": {"notes": ["By Löwdin's projections, In's p orbital along the axis of Vzz holds 1.00 electrons, and the two across it 0.88 each on average. These counts move charge from anions to cations, so they compare only between sites with like neighbours, and to about 0.03 electron. In our tests an imbalance of under 0.2 electron followed the gradient poorly.", "At Sr, Ag1, Ag2, Ag3, Zn1 and Zn2, a coarser mesh of k-points may change the gradient by up to a quarter, or by 0.04 × 10²¹ V/m² where it is small.", "Where the asymmetry is near 1, Vzz's sign and axis say little."]}, "run_times": {"this_property": ["r²SCAN single point with electric field gradients (10 atoms, 1,620 k-points): 27 s on 16 vCPUs (AMD EPYC).", "r²SCAN single point with electric field gradients (10 atoms, 784 k-points): 71 s on 4 vCPUs (AMD EPYC).", "r²SCAN single point (10 atoms, 384 k-points): 60 s on 4 vCPUs (AMD EPYC).", "Together these used 16 vCPU-minutes."]}}